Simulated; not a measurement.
{"material": "amorphous SiO₂/largely crystalline HfO₂ with an oxide layer of 75% Sc and 25% Mg", "family": "dipole layers between amorphous silica and largely crystalline hafnia", "design": {"dopant": "Mg", "codopant": "Sc", "share": 75}, "added_cations_1e14_per_cm2": {"Mg": 1.81, "Sc": 5.44}, "method": "Learned potentials made this structure. NEP89 quenched the two films, and PET-MAD relaxed them, and then, with every mass set to 25 u, melted the middle of the stack at 5000 K, held it at 3200 K for 4.5 ps, cooled it to 1400 K in 9 ps and then to 100 K, and relaxed it. r²SCAN at 500 eV (PAW, Γ point, dipole correction) then relaxed it for up to 12 steps, towards 0.12 eV/Å. Atoms tagged 0 stayed where the potentials put them, and those tagged 2 moved as one body. The undoped stacks' and crystalline oxides' values were calculated beforehand in the DFT code, with the same PAW files. A threshold shift is the vacuum step of a blank, which is the same stack with a layer of HfO₂, less this stack's.", "check_against_measurements": "This method missed its check: for six elements, differences between mean shifts were 0.32 V off, where 0.25 was allowed and predicting no change gives 0.44. That supports a large change's direction, and not its size. The other quantities are unchecked. Measured with Sc alone, in other stacks: −0.05 V for a whole film of its oxide, with fixed charge taken out (Adachi et al., ECS Transactions 11(4), 157, 2007).", "limits": "There is no silicon channel, gate metal or fixed charge, and the layer was put at the interface by hand. The potentials have no explicit long-range electrostatics. PET-MAD's energies favour large dipoles more than r²SCAN's do, so it probably exaggerates differences between layers. The slab's free faces can set its gap. The melt's height is fixed by an assumed volume for each oxide, which the added thickness mostly repeats.", "note": "This is one small glass. Its step scatters from glass to glass by 0.6 to 1.2 V, depending on the layer, so only the mean of many is a prediction. A state's shares are as the DFT code divides it among the atoms, and another division would give other shares.", "zero_of_the_shifts": "The blank only adds HfO₂ to HfO₂, which should shift nothing, yet its vacuum step lies 0.26 ± 0.05 V from that of the stack with no layer, for an unknown cause. So the zero of these shifts is unsure by about that much, and those from the blank were mostly more negative than the measured ones. This layer's mean shift is negative from the blank and positive from the stack with no layer, so the calculation doesn't show which way it moves a threshold.", "threshold_shift_of_all_cells_V": {"mean": -0.183, "standard_error": 0.07, "cells": 128, "mean_from_the_stack_with_no_layer": 0.082}, "r2SCAN": {"vacuum_step_hafnia_less_silica_eV": -1.946, "slab_gap_eV": 3.265, "highest_filled_state_shares": {"Si": 0.03, "O": 0.95, "Hf": 0.0, "Sc": 0.0, "Mg": 0.02}, "lowest_empty_state_shares": {"Si": 0.0, "O": 0.44, "Hf": 0.56, "Sc": 0.0, "Mg": 0.0}, "threshold_shift_V": 0.785, "largest_force_left_eV_per_angstrom": 0.21, "dopants": {"Mg": {"effective_coordination_number": 3.83, "oxygen_bond_angstrom": 1.987, "share_of_its_oxygens_on_Si": 0.62, "share_of_its_oxygens_on_Hf": 0.62}, "Sc": {"effective_coordination_number": 4.77, "oxygen_bond_angstrom": 2.083, "share_of_its_oxygens_on_Si": 0.45, "share_of_its_oxygens_on_Hf": 0.6}}, "Si_O_Si_bridges": 40, "oxygens_on_one_Si": 16, "O_O_bonds": 0}, "structure_from_the_learned_potentials": {"cell_angstrom": [10.5, 10.5, 29.0], "elements": "Si Si O O Si O Si O Si Si O O O O O O Si O O Si O O Si O O O O O Si O O O O Si O O Si Si O O Si O Si Si O O Si Si O O O O O O Si O O O O O O O Si O O Si O Si Si O O Si O O O O O O Hf O Hf O O O Hf O O O O O O O Hf O O Hf O O O Hf O Hf Hf Hf Hf O Hf O Hf Hf O Hf O O O O O Hf O O Hf Hf O O Hf Hf O O O O O O O O O Hf Hf O O O Hf O Hf Hf O O Sc O O O O O Sc O Mg O Sc Sc Sc Mg Sc O O", "tags": "0101000011100001110111100100111111100110000111000101011000111001111011102221111221112111112212221111212212212112212121122121211112111222112111121111111111111111111", "positions_angstrom": [[4.026, 0.804, 6.404], [0.145, 1.188, 12.274], [7.85, 9.579, 5.558], [6.354, 7.365, 10.42], [6.425, 9.243, 6.316], [7.815, 1.216, 8.772], [9.622, 6.257, 6.233], [5.628, 2.714, 9.051], [0.61, 8.079, 15.333], [3.14, 2.089, 11.073], [1.236, 4.941, 12.313], [0.784, 2.546, 5.713], [5.471, 4.987, 5.764], [0.204, 5.222, 5.533], [9.85, 6.064, 7.852], [5.922, 6.538, 13.049], [6.832, 1.918, 9.891], [1.591, 9.797, 9.465], [6.724, 6.075, 7.825], [5.784, 6.502, 9.152], [10.236, 4.691, 10.066], [3.766, 3.537, 10.614], [10.462, 4.218, 11.614], [9.876, 7.841, 5.886], [8.093, 5.905, 5.724], [5.157, 8.966, 12.045], [2.8, 4.302, 5.652], [1.184, 4.244, 7.726], [5.376, 7.359, 11.761], [6.318, 0.537, 10.628], [1.77, 6.159, 9.399], [2.194, 1.819, 9.77], [8.482, 10.041, 15.662], [4.708, 3.941, 9.344], [5.661, 5.082, 9.906], [3.598, 0.368, 7.937], [8.024, 10.09, 8.681], [3.03, 6.93, 10.123], [1.409, 6.732, 14.809], [4.524, 2.376, 6.248], [1.084, 0.961, 6.016], [5.212, 10.276, 5.932], [9.383, 9.387, 6.128], [8.965, 9.354, 11.527], [0.11, 2.59, 11.491], [3.931, 0.688, 11.255], [1.238, 4.073, 6.114], [2.177, 0.593, 8.726], [4.113, 4.438, 7.905], [6.018, 9.387, 15.056], [6.049, 7.687, 5.917], [4.224, 7.1, 8.954], [2.629, 0.649, 5.536], [8.271, 9.363, 10.088], [4.6, 8.93, 15.61], [6.734, 9.429, 7.918], [9.28, 9.691, 7.733], [1.032, 0.646, 7.604], [7.462, 2.91, 10.938], [2.697, 2.42, 12.602], [4.005, 6.46, 11.4], [10.432, 10.447, 5.435], [4.257, 4.004, 6.348], [10.395, 8.606, 11.286], [6.256, 3.813, 14.03], [1.319, 9.286, 10.948], [2.43, 8.151, 11.026], [0.467, 5.274, 8.746], [5.344, 0.087, 11.828], [9.015, 4.765, 15.905], [1.375, 0.121, 11.923], [6.55, 6.152, 6.231], [5.483, 9.837, 22.753], [7.949, 8.418, 21.411], [2.934, 9.96, 22.866], [7.205, 6.686, 15.355], [1.79, 4.866, 17.238], [8.995, 9.232, 19.162], [0.116, 1.311, 18.695], [10.456, 9.988, 22.91], [9.785, 1.414, 22.557], [8.91, 4.487, 18.38], [0.226, 8.313, 20.86], [9.787, 6.79, 17.959], [9.552, 4.751, 22.424], [8.31, 2.082, 15.295], [1.428, 8.181, 16.838], [4.159, 3.082, 18.186], [6.64, 3.194, 19.101], [0.216, 4.895, 20.763], [3.045, 6.618, 22.794], [7.973, 4.566, 21.24], [5.536, 1.702, 18.734], [0.548, 3.077, 22.703], [8.418, 6.444, 22.884], [6.705, 10.022, 21.184], [4.423, 7.323, 15.445], [0.441, 1.488, 13.826], [5.342, 5.059, 20.744], [10.067, 0.917, 15.536], [5.513, 1.362, 20.948], [5.363, 4.797, 18.68], [4.188, 8.3, 22.305], [1.878, 3.073, 21.178], [7.78, 8.487, 14.64], [2.701, 8.327, 20.891], [1.59, 10.024, 21.26], [3.365, 9.772, 15.01], [4.24, 1.114, 22.557], [0.24, 8.422, 18.666], [10.198, 2.43, 17.002], [9.61, 8.093, 22.462], [0.358, 6.503, 22.766], [5.427, 8.264, 20.6], [2.778, 4.865, 20.95], [0.149, 1.187, 20.828], [5.766, 1.804, 23.565], [0.349, 4.976, 18.64], [1.814, 1.248, 16.217], [8.636, 3.023, 23.266], [6.914, 6.392, 21.367], [8.19, 3.022, 17.119], [8.024, 0.934, 21.836], [1.38, 3.825, 14.802], [4.308, 5.001, 22.459], [5.65, 5.557, 14.831], [9.578, 7.496, 15.269], [7.16, 8.233, 17.379], [3.747, 4.901, 15.271], [3.464, 3.078, 22.628], [6.318, 10.172, 19.101], [1.392, 6.695, 19.201], [4.333, 9.221, 17.263], [5.536, 6.83, 22.741], [2.718, 1.209, 21.036], [1.671, 6.528, 21.196], [8.031, 10.118, 17.711], [1.485, 10.137, 19.123], [5.996, 4.356, 23.245], [1.181, 3.017, 19.197], [5.534, 8.07, 18.552], [6.473, 1.461, 16.99], [8.082, 6.154, 17.174], [6.825, 2.871, 22.326], [9.292, 4.6, 12.714], [10.253, 10.276, 17.324], [2.679, 4.268, 13.452], [4.316, 6.474, 18.096], [3.992, 2.187, 15.102], [0.64, 9.587, 14.784], [6.447, 4.716, 16.89], [8.136, 8.658, 12.712], [2.801, 6.409, 16.449], [6.813, 6.378, 19.11], [7.462, 3.934, 12.481], [9.273, 0.39, 12.007], [10.363, 5.158, 14.526], [2.671, 3.181, 16.392], [2.585, 0.968, 14.278], [2.36, 9.967, 16.891], [6.04, 1.875, 14.804], [8.586, 1.435, 18.605], [5.735, 0.852, 13.186]]}, "structure_after_r2SCAN": {"cell_angstrom": [10.5, 10.5, 29.0], "elements": "Si Si O O Si O Si O Si Si O O O O O O Si O O Si O O Si O O O O O Si O O O O Si O O Si Si O O Si O Si Si O O Si Si O O O O O O Si O O O O O O O Si O O Si O Si Si O O Si O O O O O O Hf O Hf O O O Hf O O O O O O O Hf O O Hf O O O Hf O Hf Hf Hf Hf O Hf O Hf Hf O Hf O O O O O Hf O O Hf Hf O O Hf Hf O O O O O O O O O Hf Hf O O O Hf O Hf Hf O O Sc O O O O O Sc O Mg O Sc Sc Sc Mg Sc O O", "tags": "0101000011100001110111100100111111100110000111000101011000111001111011102221111221112111112212221111212212212112212121122121211112111222112111121111111111111111111", "positions_angstrom": [[4.026, 0.804, 6.404], [0.073, 1.172, 12.156], [7.85, 9.579, 5.558], [6.322, 7.404, 10.35], [6.425, 9.243, 6.316], [7.815, 1.216, 8.772], [9.622, 6.257, 6.233], [5.628, 2.714, 9.051], [0.168, 8.198, 15.195], [3.088, 2.08, 10.964], [1.195, 4.816, 12.288], [0.784, 2.546, 5.713], [5.471, 4.987, 5.764], [0.204, 5.222, 5.533], [9.85, 6.064, 7.852], [5.942, 6.64, 12.947], [6.829, 1.916, 9.88], [1.603, 9.783, 9.449], [6.724, 6.075, 7.825], [5.761, 6.502, 9.119], [10.191, 4.694, 10.026], [3.748, 3.539, 10.597], [10.406, 4.153, 11.532], [9.876, 7.841, 5.886], [8.093, 5.905, 5.724], [5.063, 9.004, 11.939], [2.8, 4.302, 5.652], [1.184, 4.244, 7.726], [5.336, 7.411, 11.673], [6.292, 0.527, 10.576], [1.75, 6.144, 9.41], [2.112, 1.886, 9.684], [7.98, 10.323, 15.411], [4.712, 3.942, 9.337], [5.658, 5.09, 9.908], [3.598, 0.368, 7.937], [8.024, 10.09, 8.681], [3.004, 6.93, 10.1], [0.856, 6.823, 14.623], [4.524, 2.376, 6.248], [1.084, 0.961, 6.016], [5.212, 10.276, 5.932], [9.383, 9.387, 6.128], [8.922, 9.319, 11.516], [0.046, 2.54, 11.33], [3.847, 0.66, 10.993], [1.238, 4.073, 6.114], [2.177, 0.593, 8.726], [4.113, 4.438, 7.905], [5.642, 9.498, 14.778], [6.049, 7.687, 5.917], [4.191, 7.084, 8.924], [2.629, 0.649, 5.536], [8.246, 9.344, 10.075], [4.22, 9.055, 15.302], [6.734, 9.429, 7.918], [9.28, 9.691, 7.733], [1.032, 0.646, 7.604], [7.44, 2.9, 10.942], [2.661, 2.345, 12.502], [3.985, 6.459, 11.369], [10.432, 10.447, 5.435], [4.257, 4.004, 6.348], [10.356, 8.586, 11.267], [5.903, 3.968, 13.754], [1.278, 9.265, 10.92], [2.388, 8.128, 11.02], [0.467, 5.274, 8.746], [5.217, 0.114, 11.689], [8.907, 4.993, 15.592], [1.301, 0.128, 11.849], [6.55, 6.152, 6.231], [5.338, 10.028, 22.425], [7.803, 8.609, 21.082], [2.788, 10.152, 22.538], [6.817, 6.897, 15.306], [1.429, 5.067, 16.852], [8.788, 9.553, 18.974], [0.086, 1.515, 18.204], [10.311, 10.179, 22.581], [9.639, 1.605, 22.228], [8.77, 4.608, 18.047], [0.08, 8.482, 20.54], [9.465, 6.945, 18.073], [9.406, 4.942, 22.095], [7.982, 2.322, 14.92], [1.152, 8.357, 16.575], [3.982, 3.347, 18.006], [6.477, 3.338, 18.849], [0.092, 5.063, 20.467], [2.899, 6.809, 22.466], [7.827, 4.757, 20.911], [5.307, 1.904, 18.482], [0.403, 3.268, 22.374], [8.272, 6.635, 22.556], [6.559, 10.213, 20.855], [3.994, 7.477, 15.031], [0.307, 1.59, 13.701], [5.204, 5.233, 20.436], [9.611, 0.971, 15.176], [5.367, 1.553, 20.619], [5.277, 4.988, 18.388], [4.042, 8.491, 21.976], [1.732, 3.264, 20.849], [7.43, 8.629, 14.54], [2.555, 8.518, 20.562], [1.444, 10.215, 20.932], [2.972, 9.972, 14.851], [4.094, 1.305, 22.229], [-0.052, 8.631, 18.399], [9.952, 2.525, 16.504], [9.464, 8.284, 22.133], [0.212, 6.694, 22.437], [5.272, 8.441, 20.288], [2.633, 5.056, 20.621], [0.027, 1.41, 20.482], [5.62, 1.995, 23.237], [0.15, 5.188, 18.392], [1.762, 1.432, 16.513], [8.49, 3.214, 22.937], [6.768, 6.583, 21.038], [7.986, 3.184, 16.836], [7.878, 1.125, 21.507], [1.459, 3.634, 14.624], [4.162, 5.192, 22.13], [5.417, 5.668, 14.685], [9.124, 7.802, 15.605], [6.952, 8.515, 17.155], [3.541, 5.051, 15.172], [3.319, 3.269, 22.299], [6.07, 10.381, 18.824], [1.283, 6.892, 18.854], [4.067, 9.262, 16.988], [5.391, 7.021, 22.412], [2.572, 1.4, 20.707], [1.526, 6.719, 20.868], [7.785, 10.376, 17.504], [1.321, 10.272, 18.797], [5.851, 4.548, 22.916], [1.064, 3.238, 18.822], [5.353, 8.232, 18.248], [6.297, 1.627, 16.777], [8.017, 6.319, 16.856], [6.68, 3.062, 21.997], [9.234, 4.54, 12.612], [9.954, 10.395, 16.98], [2.776, 4.19, 13.319], [4.18, 6.587, 17.715], [3.854, 2.379, 15.033], [0.072, 9.619, 14.464], [6.353, 4.791, 16.6], [8.062, 8.621, 12.675], [2.539, 6.613, 16.255], [6.635, 6.561, 18.806], [7.329, 4.102, 12.349], [9.188, 0.365, 12.002], [10.423, 4.965, 14.331], [2.537, 3.364, 16.391], [2.371, 1.288, 14.323], [2.205, 10.07, 16.858], [5.863, 2.024, 14.583], [8.509, 1.688, 18.282], [5.483, 0.959, 13.023]]}, "run_times": ["melt and quench of 2 cells with the learned potential PET-MAD, 64 runs (163 atoms): 2,967 to 6,470 s each on 4 vCPUs (AMD EPYC, Intel Xeon).", "r²SCAN relaxation, 128 runs (163 atoms): 99 to 826 s each on 16 vCPUs (AMD EPYC, Intel Xeon).", "HSE06 single point, 4 runs (163 atoms): 669 to 952 s each on 16 vCPUs (Intel Xeon)."]}